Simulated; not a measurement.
{"title": "On bare rutile TiO₂(110), NbF₅ hands one F to one Ti atom, while the rest of it bonds to an O atom", "sort": "barrier of a ligand's transfer to an oxide", "process": "A model of a step in thermal atomic layer etching. Materials and reagents are varied systematically, so this pair needn't be a known or workable etch.", "equation": "O* + NbF₅ → O–NbF₄* + F*", "notation": "A star marks what is bound to the surface. Each gas is the one written molecule, though some would condense or form dimers, as those of Al and Ga do strongly.", "surface": "bare rutile TiO₂(110). The reacting atom is one of the top Ti atoms, chosen for its low coordination. It starts with 5 O as neighbours. Only paths that hand the ligand to that atom were searched.", "series": [{"series": "On oxides, NbF₅ hands one F to a metal atom, while the rest of it bonds to an O atom", "what_changes": "the surface", "here": "bare rutile TiO₂(110)"}, {"series": "On the (110) face of a rutile dioxide, NbF₅ hands one F to a metal atom, while the rest of it bonds to an O atom", "what_changes": "the compound", "here": "TiO₂"}, {"series": "On bare rutile TiO₂(110), a reagent hands one F to one Ti atom, while the rest of it bonds to an O atom", "what_changes": "the reagent", "here": "NbF₅"}, {"series": "On bare rutile TiO₂(110), MF₅ hands one F to one Ti atom, while the rest of it bonds to an O atom", "what_changes": "the central atom M", "here": "Nb"}], "method": {"slab": "The slab was cut from the bulk crystal, with 3 trilayers, of which the lowest is held. Its back has split water, which stands in for the crystal below. For this record DFT relaxed all but the 54 held atoms of the slab's 126 (Ti₃₆H₁₂O₇₈), in a periodic cell of 10.97 by 10.97 Å at 72° (1.15 nm²) that is 27.5 Å high.", "dft": "Plane-wave PAW DFT, with a cutoff of 570 eV (around which the plane waves fade out), the Γ point alone, Gaussian smearing of 0.02 eV and a dipole correction. Each gas is one molecule in a box, at the same cutoff. Structures were converged on r²SCAN+rVV10's own forces, to 0.03 eV/Å unless a doubt says otherwise, by our optimiser, in which a learned potential only chooses the next point. Each energy is then a single point with a search for lower electronic states, magnetic ones included. The values in HSE06-D3(BJ), rev-vdW-DF2, RPBE and ωB97M-V are such single points on r²SCAN+rVV10's structures, and not those methods' own minima or saddles. RPBE has no dispersion term, so can put a state that dispersion binds, as it does a large adsorbed molecule, far too high.", "search": "Paths were searched with the potential PET-MAD (PET-MAD-S 1.6, learned from r²SCAN without spin), with D3(BJ) added. From 40 choices of reacting atoms it relaxed 202 poses with the bonds half made, tried to climb from 26 of them to saddles, and drove the bonds from 20 other starts, and found 22 paths, repeats included. The choices were of these sorts: Nb goes to a bridging O that isn't bonded to that Ti atom; Nb goes to a bridging O of the same Ti atom. 2 of the lowest paths were then tried in DFT. The record gives one that runs downhill from the gas if there is one, and otherwise the lowest, preferring those without side reactions. Each saddle has a negative curvature in DFT, and was followed down on both sides. A lower path, or another reaction altogether, may exist. Any barrier between the gas and the path's start wasn't searched for in DFT.", "zero_point_terms": "They are harmonic, from the vibrations of 15 atoms at and around the reacting bonds, with all the others held.", "warnings": "The optimiser's points go through the program's interface for dynamics, which can warn of a trajectory's energy whenever the search jumps to an unrelated structure. A real change of electronic state at a given structure shows against its single point, and is then listed as a doubt."}, "known_errors": ["This sort of step hasn't been checked against measurements on surfaces.", "A search with twice the effort and another seed led DFT to a highest saddle or a product over 0.1 eV lower in 8 of 28 repeated cases (by up to 1.19 eV), and to another sort of outcome in 3. On bare oxides alone, it found a lower one in 4 of 7. A finer k-mesh changed 14 cases' energies by 0.003 eV on average (0.4% of their mean size), and by at most 0.01.", "Molecules and crystals passed our check of the changes between like cases, against measured or tabulated enthalpies, which include the vibrations that these energies lack. r²SCAN+rVV10's mean errors, with their shares of the enthalpies' mean size, were 0.17 eV (5%) for 19 sublimations of halides, 0.10 eV (9%) for 13 gaseous dimers and adducts, 0.31 eV (33%) for 9 gas reactions that each exchange two to four F for Cl (half of it from InF₃ alone) and 0.33 eV (35%) for 4 reactions that form gaseous acetylacetonates. In the first two groups its values mostly lie above the enthalpies. On r²SCAN+rVV10's structures the four shares were 4, 8, 50 and 52% in HSE06-D3(BJ); 11, 10, 39 and 46% in rev-vdW-DF2; 43, 42, 41 and 53% in RPBE; 4, 5, 35 and 24% in ωB97M-V.", "Energies are electronic ones, extrapolated to no smearing, with no zero-point, thermal or entropy terms and no spin–orbit coupling. They hold for this slab and coverage, and the slab's size wasn't varied for this case.", "Products in which the halogen has also taken the site of one of the surface's O weren't sought, so the series leave out the few that turned up. "], "doubts": ["Some of these results are doubtful; see the notes after them."], "reacting_bonds": {"site_and_mechanism": "Nb goes to a bridging O that isn't bonded to that Ti atom", "bonds_to_form": ["F131–Ti98", "Nb127–O124"], "bonds_to_break": ["Nb127–F131"]}, "outcome": "One saddle was found on the path.", "values": [{"quantity": "barrier", "definition": "The energy of the saddle less that of the path's start.", "eV": {"r²SCAN+rVV10": 0.04, "HSE06-D3(BJ)": 0.01, "rev-vdW-DF2": 0.0, "RPBE": -0.06, "ωB97M-V": 0.01}, "agreement": "The slab's 4 methods with dispersion span 0.04 eV. RPBE, without dispersion, has the opposite sign to r²SCAN+rVV10.", "zero_point_term_to_add_eV": {"r²SCAN+rVV10": -0.01}}, {"quantity": "saddle's energy from the gas", "definition": "The energy of the saddle less that of the reactants apart. It's negative where the saddle lies below the gas's level.", "eV": {"r²SCAN+rVV10": -2.04, "HSE06-D3(BJ)": -1.96, "rev-vdW-DF2": -1.54, "RPBE": -0.02, "ωB97M-V": -2.04}, "agreement": "The slab's 4 methods with dispersion agree on the sign, and span 0.50 eV, or 25% of r²SCAN+rVV10's value.", "zero_point_term_to_add_eV": {"r²SCAN+rVV10": 0.03}}, {"quantity": "reverse barrier", "definition": "The energy of the saddle less that of the path's end.", "eV": {"r²SCAN+rVV10": 0.08, "HSE06-D3(BJ)": 0.13, "rev-vdW-DF2": 0.14, "RPBE": 0.26, "ωB97M-V": 0.11}, "agreement": "The slab's 4 methods with dispersion span 0.06 eV.", "zero_point_term_to_add_eV": {"r²SCAN+rVV10": -0.01}}, {"quantity": "largest rise", "definition": "Each method's own largest rise from one state to a later one, between the reactants and the products, among the states that it calculated. In r²SCAN+rVV10 it's from the path's start to the saddle.", "eV": {"r²SCAN+rVV10": 0.04, "HSE06-D3(BJ)": 0.01, "rev-vdW-DF2": 0.0, "RPBE": 0.04, "ωB97M-V": 0.01}, "agreement": "The slab's 4 methods with dispersion span 0.04 eV.", "zero_point_term_to_add_eV": {"r²SCAN+rVV10": -0.01}}, {"quantity": "adsorption energy", "definition": "The energy of the path's start less that of the reactants apart. It's negative where the gas binds. That state is a chemically bound adduct, with Nb127–O124 formed. Only places near the reacting sites were searched.", "eV": {"r²SCAN+rVV10": -2.08, "HSE06-D3(BJ)": -1.96, "rev-vdW-DF2": -1.54, "RPBE": 0.04, "ωB97M-V": -2.04}, "agreement": "The slab's 4 methods with dispersion agree on the sign, and span 0.54 eV, or 26% of r²SCAN+rVV10's value. RPBE, without dispersion, has the opposite sign to r²SCAN+rVV10.", "zero_point_term_to_add_eV": {"r²SCAN+rVV10": 0.04}}, {"quantity": "reaction energy", "definition": "The energy of the path's end less that of the reactants apart. It's negative where the step releases energy. The product is the minimum in which this path ends, and may not be the lowest.", "eV": {"r²SCAN+rVV10": -2.12, "HSE06-D3(BJ)": -2.09, "rev-vdW-DF2": -1.67, "RPBE": -0.28, "ωB97M-V": -2.15}, "agreement": "The slab's 4 methods with dispersion agree on the sign, and span 0.48 eV, or 23% of r²SCAN+rVV10's value. RPBE, without dispersion, has the same sign as r²SCAN+rVV10.", "zero_point_term_to_add_eV": {"r²SCAN+rVV10": 0.04}}, {"quantity": "reaction energy to the lowest product found", "definition": "The same equation's energy, to the lowest product of a separate search over sites and conformers, which a learned potential proposed and DFT relaxed. No path to that product was calculated. This case's series take this value. Its route or site: Nb goes to a bridging O that isn't bonded to that Ti atom. In it Ti98 is bonded to F129, O110, O119, O109, O118 and O86; O125 is bonded to Ti107, Ti106 and Nb127; Nb127 is bonded to F131, F132, O124, O125, F130, F128 and O112; F129 is bonded to Ti98.", "eV": {"r²SCAN+rVV10": -2.94, "HSE06-D3(BJ)": -2.89, "rev-vdW-DF2": -2.34, "RPBE": -0.64, "ωB97M-V": -2.93}, "agreement": "The slab's 4 methods with dispersion agree on the sign, and span 0.60 eV, or 20% of r²SCAN+rVV10's value. RPBE, without dispersion, has the same sign as r²SCAN+rVV10."}], "rate_constants": {"about": "log₁₀ of rates in s⁻¹ over one saddle at one site, by harmonic transition-state theory. Each takes its method's energies, and r²SCAN+rVV10's quantum vibrations of the atoms that the zero-point terms cover, with those under 50 cm⁻¹ raised to that. The spread is that of the methods with dispersion. It isn't the whole error, since tunnelling, other paths, anharmonic motion and the other atoms' entropy are left out. None is given where a barrier is too low for the theory, or from a molecule that the method binds by under 3kT. They haven't been checked against measurements, and aren't rates of growth or etching.", "tables": [{"of": "Backwards from the path's end over the saddle.", "rates": [{"celsius": 150, "log10_per_second": {"r²SCAN+rVV10": 11.2, "HSE06-D3(BJ)": 10.6, "rev-vdW-DF2": 10.5, "RPBE": 9.0, "ωB97M-V": 10.8}, "spread_in_decades": 0.7}, {"celsius": 250, "log10_per_second": {"r²SCAN+rVV10": 11.3, "HSE06-D3(BJ)": 10.8, "rev-vdW-DF2": 10.8, "RPBE": 9.6, "ωB97M-V": 11.0}, "spread_in_decades": 0.5}, {"celsius": 350, "log10_per_second": {"r²SCAN+rVV10": 11.5, "HSE06-D3(BJ)": 11.0, "rev-vdW-DF2": 11.0, "RPBE": 10.0, "ωB97M-V": 11.2}, "spread_in_decades": 0.5}]}]}, "notes": ["The bond Nb127–O124 is already made at the path's start, so the reagent is chemically bound there, and any barrier to that bond's forming is unknown."], "states": {"about": "All of these are r²SCAN+rVV10's, unless a key names another method. An atom's number is its place in the cell, and a bonded neighbour is any atom within about 1.3 times the sum of the covalent radii, which at a saddle can be a mere contact. Energies count from the surface before the step, with any arriving gas far away. An imaginary wavenumber is from DFT's curvature along a direction that the optimiser's model gave, so its size is a lower limit. A slab's gap and edges are those of the whole thin slab at its k-points, surface states and underside included, so they aren't the material's own. Where a molecule has no bound empty level, its LUMO is a state of its box. The dipole is the whole cell's, and is positive where its positive end is on top. A bond is called parted once it's over a fifth longer than at first, so its atoms can still be bonded neighbours.", "in_order": [{"state": "the surface before the step", "is": "a minimum", "bonded_neighbours_Å": {"Ti98": "O86 1.79, O110 1.94, O109 1.94, O119 1.94, O118 1.94", "O124": "Ti106 1.82, Ti105 1.82"}, "bader_charges_e": {"Ti98": 2.33, "O124": -1.04}, "gap_eV": {"r²SCAN+rVV10": 2.27, "HSE06-D3(BJ)": 3.43}, "band_edges_from_the_vacuum_eV": {"r²SCAN+rVV10": {"highest_filled": -7.53, "lowest_empty": -5.25}, "HSE06-D3(BJ)": {"highest_filled": -8.27, "lowest_empty": -4.84}}, "dipole_e_Å": -0.51}, {"state": "the arriving gas", "is": "a molecule of NbF₅", "lengths_Å": {"Nb127–F131": 1.84}, "bonded_neighbours_Å": {"Nb127": "F131 1.84, F130 1.84, F132 1.84, F129 1.87, F128 1.87", "F131": "Nb127 1.84"}, "bader_charges_e": {"Nb127": 3.08, "F131": -0.6}, "homo_lumo_gap_eV": {"r²SCAN+rVV10": 6.54, "HSE06-D3(BJ)": 8.02}}, {"state": "the path's start", "is": "a minimum", "energy_eV": -2.08, "lengths_Å": {"F131–Ti98": 1.94, "Nb127–O124": 2.11, "Nb127–F131": 2.2}, "bonded_neighbours_Å": {"Ti98": "O118 1.93, O109 1.94, O119 1.96, O86 1.96, O110 1.97, F131 1.94", "O124": "Ti105 1.95, Ti106 1.96, Nb127 2.11", "Nb127": "F128 1.85, F132 1.85, F130 1.85, F129 2.20, F131 2.20, O124 2.11, O125 2.13", "F131": "Ti98 1.94, Nb127 2.20"}, "bader_charges_e": {"Ti98": 2.4, "O124": -1.19, "Nb127": 3.07, "F131": -0.7, "sum over the atoms from the gas": -0.12}, "gap_eV": {"r²SCAN+rVV10": 2.24, "HSE06-D3(BJ)": 3.4}, "dipole_e_Å": -1.05, "other_bonds_since_the_reactants": "Ti97–F129 and O125–Nb127 formed"}, {"state": "the saddle", "is": "a saddle", "energy_eV": -2.04, "lengths_Å": {"F131–Ti98": 1.82, "Nb127–O124": 2.03, "Nb127–F131": 2.59}, "angles_deg": {"Nb127–F131–Ti98": 122, "F131–Nb127–O124": 112}, "imaginary_wavenumber_per_cm": 76, "bonded_neighbours_Å": {"Ti98": "F131 1.82, O110 1.92, O109 1.93, O119 1.99, O118 2.01, O86 2.03", "O124": "Ti105 1.96, Ti106 1.98, Nb127 2.03", "Nb127": "F132 1.85, F128 1.85, F130 1.85, F129 2.20, F131 2.59, O124 2.03, O125 2.07", "F131": "Ti98 1.82, Nb127 2.59"}, "bader_charges_e": {"Ti98": 2.4, "O124": -1.2, "Nb127": 3.06, "F131": -0.66, "sum over the atoms from the gas": -0.11}, "gap_eV": {"r²SCAN+rVV10": 2.24, "HSE06-D3(BJ)": 3.39}, "dipole_e_Å": -1.02, "other_bonds_since_the_reactants": "Ti97–F129 and O125–Nb127 formed"}, {"state": "the path's end", "is": "a minimum", "energy_eV": -2.12, "lengths_Å": {"F131–Ti98": 1.76, "Nb127–O124": 1.94, "Nb127–F131": 3.3}, "bonded_neighbours_Å": {"Ti98": "F131 1.76, O110 1.92, O109 1.95, O119 2.00, O118 2.02, O86 2.10", "O124": "Nb127 1.94, Ti105 1.99, Ti106 2.04", "Nb127": "F132 1.84, F128 1.85, F130 1.85, F129 2.27, O124 1.94, O125 2.08", "F131": "Ti98 1.76"}, "bader_charges_e": {"Ti98": 2.4, "O124": -1.2, "Nb127": 3.04, "F131": -0.6, "sum over the atoms from the gas": -0.09}, "gap_eV": {"r²SCAN+rVV10": 2.23, "HSE06-D3(BJ)": 3.39}, "dipole_e_Å": -0.95, "other_bonds_since_the_reactants": "Ti97–F129 and O125–Nb127 formed, and Nb127–F129 parted"}]}, "structures": {"about": "Positions in Å of the reacting groups and the atoms that hold them, with the vacuum along +z. The minima and saddles are r²SCAN+rVV10's. The slab is periodic in its plane, so two bonded atoms may be printed a cell apart.", "the path's start": "O86 2.42 1.78 12.85; Ti97 0.07 -0.07 14.82; Ti98 2.45 1.66 14.80; Ti105 0.73 -3.53 15.02; Ti106 3.19 -1.85 14.57; O109 0.51 1.82 14.92; O110 2.89 3.57 14.98; O118 1.96 -0.19 14.53; O119 4.40 1.62 14.81; O124 1.98 -2.40 16.01; O125 4.06 -0.83 16.02; Nb127 2.48 -0.95 17.44; F128 2.59 0.18 18.90; F129 0.53 -0.28 16.69; F130 1.26 -1.94 18.41; F131 2.57 1.11 16.66; F132 3.77 -2.03 18.21", "the saddle": "O86 2.41 1.79 12.84; Ti97 0.12 -0.11 14.85; Ti98 2.41 1.74 14.87; Ti105 0.71 -3.57 14.99; Ti106 3.16 -1.82 14.54; O109 0.48 1.81 14.91; O110 2.91 3.59 14.95; O118 1.97 -0.19 14.53; O119 4.40 1.61 14.79; O124 1.98 -2.46 16.00; O125 4.03 -0.83 16.06; Nb127 2.54 -1.16 17.46; F128 2.69 0.10 18.80; F129 0.63 -0.33 16.72; F130 1.31 -2.11 18.47; F131 2.56 1.30 16.63; F132 3.82 -2.26 18.19", "the path's end": "O86 2.40 1.80 12.83; Ti97 0.15 -0.12 14.90; Ti98 2.38 1.81 14.93; Ti105 0.67 -3.60 14.94; Ti106 3.16 -1.78 14.53; O109 0.43 1.79 14.90; O110 2.91 3.65 14.85; O118 2.00 -0.14 14.58; O119 4.37 1.62 14.85; O124 1.97 -2.52 16.01; O125 4.01 -0.86 16.09; Nb127 2.59 -1.45 17.50; F128 2.83 0.06 18.53; F129 0.74 -0.38 16.75; F130 1.35 -2.22 18.64; F131 2.43 1.74 16.69; F132 3.89 -2.56 18.19"}, "notes_on_the_results": {"doubts": ["Binding on this face swings with the number of layers. On the bare slab, split water is bound about 0.1 eV (8%) more strongly than the mean for six and seven layers, and NH₃ within 2% of it. The slab's highest filled level lies in its lower half, about 0.3 eV inside the upper half's gap."]}, "run_times": ["search for a molecule's low forms with the learned potential OrbMol-v2 (6 atoms): 16 s on 8 vCPUs (AMD EPYC).", "search for the step's paths with the learned potential PET-MAD and D3(BJ) (132 atoms): 4,338 s on 16 vCPUs (Intel Xeon).", "r²SCAN+rVV10 relaxation, with the learned potential PET-MAD choosing the steps, 9 runs (126 to 132 atoms): 39 to 198 s each on 16 vCPUs (AMD EPYC, Intel Xeon).", "r²SCAN+rVV10 single point, with a search for lower electronic states, 12 runs (126 to 132 atoms): 65 to 310 s each on 16 vCPUs (AMD EPYC, Intel Xeon).", "r²SCAN+rVV10 relaxation of a molecule in the DFT code, with the learned potential PET-MAD choosing the steps (6 atoms): 18 s on 8 vCPUs (AMD EPYC).", "r²SCAN+rVV10 single point of a molecule in the DFT code, with a search for lower electronic states (6 atoms): 21 s on 8 vCPUs (AMD EPYC).", "r²SCAN+rVV10 search for saddles and their ends in the DFT code, with the learned potential PET-MAD choosing the steps (132 atoms): 1,073 s on 16 vCPUs (Intel Xeon).", "search for the lowest product with the learned potential PET-MAD and D3(BJ) (132 atoms): 656 s on 16 vCPUs (AMD EPYC).", "rev-vdW-DF2 single point, with a search for lower electronic states, 2 runs (126 to 132 atoms): 56 to 92 s each on 16 vCPUs (AMD EPYC, Intel Xeon 6975P-C).", "RPBE single point, with a search for lower electronic states, 2 runs (126 to 132 atoms): 35 to 53 s each on 16 vCPUs (AMD EPYC).", "HSE06-D3(BJ) single point, with a search for lower electronic states, 2 runs (126 to 132 atoms): 19 to 26 s each on one H100.", "ωB97M-V single point, with a search for lower electronic states, 2 runs (126 to 132 atoms): 40 to 43 s each on one H100.", "rev-vdW-DF2 single point of a molecule in the DFT code, with a search for lower electronic states (6 atoms): 17 s on 8 vCPUs (AMD EPYC).", "RPBE single point of a molecule in the DFT code, with a search for lower electronic states (6 atoms): 10 s on 8 vCPUs (AMD EPYC).", "HSE06-D3(BJ) single point of a molecule in the DFT code, with a search for lower electronic states (6 atoms): 21 s on 8 vCPUs (AMD EPYC).", "ωB97M-V single point of a molecule in the DFT code, with a search for lower electronic states (6 atoms): 43 s on 8 vCPUs (AMD EPYC).", "rev-vdW-DF2 single points on 3 structures in the DFT code, with a search for lower electronic states (132 atoms): 174 s on 16 vCPUs (AMD EPYC).", "RPBE single points on 3 structures in the DFT code, with a search for lower electronic states (132 atoms): 178 s on 16 vCPUs (AMD EPYC).", "HSE06-D3(BJ) single points on 3 structures in the DFT code, with a search for lower electronic states (132 atoms): 82 s on one H100.", "ωB97M-V single points on 3 structures in the DFT code, with a search for lower electronic states (132 atoms): 100 s on one H100.", "r²SCAN+rVV10 force constants by finite differences in the DFT code, 4 runs (126 to 132 atoms): 940 to 2,094 s each on 16 vCPUs (Intel Xeon).", "r²SCAN+rVV10 force constants by finite differences in the DFT code (6 atoms): 108 s on 8 vCPUs (AMD EPYC)."]}